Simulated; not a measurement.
{"formula": "Ir3Zn22", "space_group": "C2/m", "property": "relaxed structure and formation energy", "method": {"name": "r²SCAN", "program": "dft", "known_error": "On alloys and other crystals with few anions or none in our tests, it missed measured formation enthalpies by 0.05 eV per atom and volumes by 1.5% on average. Its competing phases and elements may have used any of our builds. Put on one zero, their energies agreed within 0.13 meV per atom in nine of ten, but about one magnetic run in fifty ended in another state."}, "notes": ["A learned potential took the relaxation's first steps, and DFT finished it. No distortion of lower symmetry was looked for, except any that an order of spins or orbitals brings, so the crystal may be unstable against one.", "The values with spin–orbit coupling rest on a further run, with no atom moved. All the others leave it out.", "The hull is built from a list of measured and predicted phases of these elements, in the same method. Most of those were relaxed by a learned potential and then loosely by DFT, which in a few left the potential's cell as it was.", "In our tests the cohesive energies of 22 transition metals missed by 0.4 eV per atom on average, and a compound carries its elements' errors in proportion.", "The states at the Fermi level are averaged over about 0.1 eV.", "A label such as Ir1 counts that element's sites, in the structure's order.", "The formation energy is relative to fcc Ir and hcp Zn.", "Our list of phases has no other structure of this formula, so none was compared."], "values": {"formation_energy_eV_per_atom": -0.187, "energy_above_hull_meV_per_atom": 0, "cohesive_energy_eV_per_atom": 2.34, "band_gap_eV": 0.0, "states_at_fermi_level_per_eV_per_atom": 0.27, "unenhanced_sommerfeld_coefficient_mJ_per_K2_per_mol_of_atoms": 0.65, "density_g_per_cm3": 9.25, "volume_Å3_per_atom": 14.47, "magnetic_order": "none", "formation_energy_with_spin_orbit_eV_per_atom": -0.183, "band_gap_with_spin_orbit_eV": 0.0, "states_at_fermi_level_with_spin_orbit_per_eV_per_atom": 0.27, "dimensions_of_bonding": 3, "is_polar": false, "nearest_neighbours_Å": {"Zn–Zn": 2.49, "Ir–Zn": 2.52}, "neighbours": {"Ir1": "12 Zn at 2.54 to 2.66 Å [icosahedron]", "Ir2": "11 Zn at 2.52 to 2.66 Å", "Zn1": "9 Zn at 2.59 to 2.72 Å and 2 Ir at 2.66 Å", "Zn2": "10 Zn at 2.49 to 2.81 Å and 1 Ir at 2.66 Å", "Zn3": "2 Ir at 2.52 and 2.54 Å and 10 Zn at 2.68 to 2.91 Å [icosahedron]", "Zn4": "9 Zn at 2.50 to 2.71 Å and 1 Ir at 2.64 Å", "Zn5": "12 Zn at 2.50 to 3.08 Å and 1 Ir at 2.61 Å", "Zn6": "2 Ir at 2.54 and 2.63 Å and 9 Zn at 2.63 to 3.04 Å", "Zn7": "11 Zn at 2.52 to 3.08 Å and 1 Ir at 2.65 Å", "Zn8": "9 Zn at 2.59 to 2.91 Å and 2 Ir at 2.60 Å"}, "lowest_mixture_of_other_formulas": [{"formula": "Ir2Zn11", "space_group": "I-43m", "share_of_atoms": 0.589, "formation_energy_eV_per_atom": -0.225, "structure_is_from": "the Materials Project"}, {"formula": "IrZn13", "space_group": "C2/m", "share_of_atoms": 0.411, "formation_energy_eV_per_atom": -0.122, "structure_is_by_analogy": true}], "energy_above_that_mixture_meV_per_atom": -5}, "structure": {"cell": {"a": 13.331, "b": 7.55, "c": 7.655, "beta": 110.07}, "sites": [["Ir", "2a", 0, 0, 0], ["Ir", "4i", 0.3422, 0, 0.5556], ["Zn", "4h", 0, 0.3202, 0.5], ["Zn", "4i", 0.0282, 0, 0.673], ["Zn", "4i", 0.1699, 0, 0.2832], ["Zn", "4i", 0.3127, 0, 0.8796], ["Zn", "4i", 0.3566, 0, 0.2246], ["Zn", "8j", 0.043, 0.2988, 0.1868], ["Zn", "8j", 0.1576, 0.1847, 0.9534], ["Zn", "8j", 0.1918, 0.1915, 0.6053]], "relaxed_in": "r²SCAN", "before_relaxation": {"source": "a guess, made by putting other elements into another crystal's structure, and relaxing or resizing it with learned potentials", "space_group": "C2/m", "cell": {"a": 13.109, "b": 7.758, "c": 7.601, "beta": 110.75}, "sites": [["Ir", "2a", 0, 0, 0], ["Ir", "4i", 0.3485, 0, 0.5583], ["Zn", "4h", 0, 0.3057, 0.5], ["Zn", "4i", 0.0349, 0, 0.6737], ["Zn", "4i", 0.176, 0, 0.2806], ["Zn", "4i", 0.3117, 0, 0.8813], ["Zn", "4i", 0.3736, 0, 0.2292], ["Zn", "8j", 0.0486, 0.2868, 0.1905], ["Zn", "8j", 0.1569, 0.1885, 0.9511], ["Zn", "8j", 0.1956, 0.195, 0.6068]]}}, "notes_on_the_results": {"notes": ["No lower state came from starting with parallel or opposed spins."]}, "run_times": {"relaxation_and_ground_state": ["The learned potential PET-MAD, first guess at the structure, which DFT may not use (25 atoms): 12 s on 4 vCPUs (AMD EPYC).", "r²SCAN single point (25 atoms, 24 k-points, spin-polarised): 18 s on 4 vCPUs (AMD EPYC).", "r²SCAN single point, 11 runs: from 14 s (25 atoms, 120 k-points, light settings) to 53 s (50 atoms, 48 k-points, spin-polarised, light settings) on 16 vCPUs, summing to 4.7 min.", "r²SCAN relaxation, 2 runs (25 atoms): 27 s (105 k-points, 6 steps) and 28 s (245 k-points, 3 steps) on 16 vCPUs (AMD EPYC).", "r²SCAN single point with band energies (25 atoms, 135 k-points, bands at 164 k-points): 51 s on 16 vCPUs (AMD EPYC).", "r²SCAN single point with density of states (25 atoms, 60 k-points, 480-point k-mesh for the density of states): 22 s on 16 vCPUs (AMD EPYC).", "r²SCAN+SOC single point with density of states (25 atoms, 60 k-points, 480-point k-mesh for the density of states): 1.7 min on 16 vCPUs (AMD EPYC).", "Together these used 2.3 vCPU-hours."]}}